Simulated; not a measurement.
{"material": "amorphous B₀.₉Ba₀.₁O₁.₂₄N₀.₁₄ on Ga₂AsSb", "family": "amorphous insulators on silicon, germanium and other cubic channels", "design": {"channel": "Ga2AsSb", "host": "B", "guest": "Ba", "share": 0.1, "nitrogen": 0.1}, "what": "one periodic stack of amorphous B₀.₉Ba₀.₁O₁.₂₄N₀.₁₄ and Ga₂AsSb(001), with two interfaces", "formula": "Ba8Ga48As20B68N12O104Sb20", "method": "A stack is periodic, with two abrupt interfaces on Ga₂AsSb(001), and has no native oxide, interlayer, hydrogen or fixed charge. Both of the channel's faces end in Ga. The insulator has just enough extra anions to take the electrons of the faces' cut bonds. The channel is an unstrained, ordered cell of eight atoms, and not a random alloy. The insulator was melted and quenched between the faces by the learned potential PET-MAD, with every mass set to 25 u, under restraints that keep the channel whole, its back bonds free of anions, the anions apart and the film unpolarised. Then r²SCAN relaxed it for up to about eight steps at one k-point, with the channel's inner planes held, and lined up the two sides by the potentials at their atoms. The insulator's edges are medians over 6 cells of the glass alone, which PET-MAD quenched and r²SCAN relaxed. They are from PBE0 with 1/ε∞ of exact exchange, in one snapshot of PET-MAD's zero-point and 300 K vibrations. The channel's edges are HSE06's at r²SCAN's lattice, with the valence edge raised as spin–orbit coupling raises r²SCAN's. The code is our DFT code, but for the channel's lattice and spin–orbit shift and the glass's ε∞, which are VASP's.", "check_against_measurements": {"summary": "This method failed its check, against internal photoemission from one group on 12 channels and photoemission from seven groups on silicon. Between channels, a change in the insulator's conduction edge over the channel's valence edge was 0.68 eV off (root mean square), where 0.5 was allowed and predicting no change gives 0.70. A change of insulator was 0.69 eV off for electrons, against 0.64, and 0.87 for holes, against 0.92. Without silica, both were about twice as far off as predicting no change. Against internal photoemission, the conduction edges of insulators other than silica lay 0.5 eV too low on silicon, on average, and 0.5 eV too high on germanium. Barriers for holes were 0.7 eV too high on average, and Al₂O₃'s and HfO₂'s on silicon 0.9 to 2.3 eV too high. Nine of the alloy channels weren't compared, SiGe among them. The channel's gap, which the barrier for electrons subtracts, is unchecked, as are the density, the permittivity and the bonds.", "properties": {}}, "caveats": ["The potential feels no long-range field, and it sets where the ions near the interface end up, and so the interface's dipole. Melting eight pairs again in r²SCAN moved their mean barriers by up to 0.7 eV, and the standard errors leave that out.", "A stack has a gap if r²SCAN gives it over 0.3 eV at its one k-point. The others are averaged in, and the mean is unsound if they are the majority.", "By our own rule, a cell is partly crystallised if its cations' strongest Bragg peak is over half a perfect crystal's. Glassy ones have 0.15 to 0.4 of it, and some lie between.", "The hybrid's gaps of these glasses can miss those of real films by about 2 eV either way. Silica's is 9.9 eV against a measured 8.9 (Afanas'ev and Stesmans, 2000)."], "this_stack": {"electron_barrier_ev": 4.624, "hole_barrier_ev": 3.091, "r2scan_gap_at_one_k_point_ev": 1.293}, "mean_of_all_stacks": {"electron_barrier_ev": 3.363, "hole_barrier_ev": 4.351, "percent_with_a_gap": 100.0}, "partly_crystallised": false, "strongest_bragg_peak_of_the_cations": 0.107, "mean_atom_of_the_channel_faces": {"bonds_to_insulator_anions": 1.875, "bonds_to_insulator_cations": 0.0, "bonds_along_the_face": 0.0, "share_with_under_four_bonds": 0.188}, "largest_force_left_ev_angstrom": 0.438, "quench_ps": 13.8, "structure_from_learned_potential": {"lattice_angstrom": [[11.814, 0.0, 0.0], [0.0, 11.814, 0.0], [0.0, 0.0, 36.205]], "sites_fractional": [["Ga", 0.0127, 0.9762, 0.4049], ["Ga", 0.2312, 0.2599, 0.4097], ["Ga", 0.0306, 0.5362, 0.408], ["Ga", 0.258, 0.7626, 0.4015], ["Ga", 0.4613, 0.9606, 0.4085], ["Ga", 0.7361, 0.2617, 0.4053], ["Ga", 0.5403, 0.4782, 0.4086], ["Ga", 0.7708, 0.7913, 0.4034], ["As", 0.1262, 0.389, 0.3684], ["Sb", 0.3726, 0.1303, 0.3712], ["As", 0.1328, 0.8738, 0.361], ["Sb", 0.3887, 0.6102, 0.3705], ["As", 0.6405, 0.379, 0.3605], ["Sb", 0.8788, 0.1236, 0.3705], ["As", 0.6192, 0.8823, 0.3675], ["Sb", 0.8799, 0.6353, 0.3659], ["Ga", 0.007, 0.2509, 0.3283], ["Ga", 0.2454, 0.0089, 0.3253], ["Ga", 0.0128, 0.7515, 0.3235], ["Ga", 0.2479, 0.5056, 0.3269], ["Ga", 0.5103, 0.2501, 0.3266], ["Ga", 0.7433, 0.0045, 0.3273], ["Ga", 0.5091, 0.745, 0.3281], ["Ga", 0.7492, 0.5105, 0.3237], ["As", 0.125, 0.125, 0.2855], ["Sb", 0.375, 0.375, 0.2855], ["As", 0.125, 0.625, 0.2855], ["Sb", 0.375, 0.875, 0.2855], ["As", 0.625, 0.125, 0.2855], ["Sb", 0.875, 0.375, 0.2855], ["As", 0.625, 0.625, 0.2855], ["Sb", 0.875, 0.875, 0.2855], ["Ga", 0.0087, 0.0, 0.2447], ["Ga", 0.2413, 0.25, 0.2447], ["Ga", 0.0087, 0.5, 0.2447], ["Ga", 0.2413, 0.75, 0.2447], ["Ga", 0.5087, 0.0, 0.2447], ["Ga", 0.7413, 0.25, 0.2447], ["Ga", 0.5087, 0.5, 0.2447], ["Ga", 0.7413, 0.75, 0.2447], ["As", 0.125, 0.375, 0.2039], ["Sb", 0.375, 0.125, 0.2039], ["As", 0.125, 0.875, 0.2039], ["Sb", 0.375, 0.625, 0.2039], ["As", 0.625, 0.375, 0.2039], ["Sb", 0.875, 0.125, 0.2039], ["As", 0.625, 0.875, 0.2039], ["Sb", 0.875, 0.625, 0.2039], ["Ga", 0.0087, 0.25, 0.1631], ["Ga", 0.2413, 0.0, 0.1631], ["Ga", 0.0087, 0.75, 0.1631], ["Ga", 0.2413, 0.5, 0.1631], ["Ga", 0.5087, 0.25, 0.1631], ["Ga", 0.7413, 0.0, 0.1631], ["Ga", 0.5087, 0.75, 0.1631], ["Ga", 0.7413, 0.5, 0.1631], ["As", 0.125, 0.125, 0.1224], ["Sb", 0.375, 0.375, 0.1224], ["As", 0.125, 0.625, 0.1224], ["Sb", 0.375, 0.875, 0.1224], ["As", 0.625, 0.125, 0.1224], ["Sb", 0.875, 0.375, 0.1224], ["As", 0.625, 0.625, 0.1224], ["Sb", 0.875, 0.875, 0.1224], ["Ga", 0.0072, 0.0024, 0.084], ["Ga", 0.2518, 0.2424, 0.0826], ["Ga", 0.01, 0.4998, 0.0802], ["Ga", 0.2452, 0.748, 0.0785], ["Ga", 0.5205, 0.9866, 0.0814], ["Ga", 0.7369, 0.2519, 0.0815], ["Ga", 0.5085, 0.5046, 0.081], ["Ga", 0.7499, 0.7358, 0.08], ["As", 0.1304, 0.3627, 0.0453], ["Sb", 0.3843, 0.1096, 0.0428], ["As", 0.1245, 0.8874, 0.0439], ["Sb", 0.3839, 0.6255, 0.0353], ["As", 0.61, 0.3689, 0.0419], ["Sb", 0.8811, 0.1303, 0.044], ["As", 0.6342, 0.859, 0.0407], ["Sb", 0.8937, 0.6334, 0.0345], ["Ga", 0.0538, 0.2103, 0.0043], ["Ga", 0.1995, 0.0543, 0.0058], ["Ga", 0.0091, 0.8194, 0.9927], ["Ga", 0.2344, 0.4837, 0.0041], ["Ga", 0.4826, 0.2252, 0.9921], ["Ga", 0.7738, 0.9763, 0.007], ["Ga", 0.5304, 0.7438, 0.9907], ["Ga", 0.7631, 0.4681, 0.0112], ["N", 0.0914, 0.7583, 0.953], ["Ba", 0.628, 0.8595, 0.7165], ["N", 0.5975, 0.2337, 0.9571], ["B", 0.338, 0.7366, 0.5334], ["O", 0.0972, 0.7292, 0.7244], ["O", 0.0065, 0.6847, 0.6678], ["O", 0.3516, 0.8434, 0.5128], ["B", 0.0599, 0.2242, 0.463], ["O", 0.8269, 0.5125, 0.6897], ["B", 0.7764, 0.1688, 0.5224], ["O", 0.9425, 0.9083, 0.4867], ["B", 0.9902, 0.1915, 0.7904], ["O", 0.5928, 0.2642, 0.6998], ["O", 0.8993, 0.7112, 0.8611], ["O", 0.5829, 0.0687, 0.7266], ["B", 0.5875, 0.167, 0.7136], ["Ba", 0.6191, 0.4608, 0.6758], ["O", 0.1783, 0.1221, 0.9187], ["N", 0.4769, 0.3705, 0.4413], ["O", 0.271, 0.6522, 0.5141], ["O", 0.1161, 0.6577, 0.5891], ["B", 0.1719, 0.754, 0.5814], ["O", 0.2758, 0.3547, 0.4568], ["O", 0.8276, 0.8988, 0.5765], ["O", 0.2597, 0.7101, 0.8394], ["Ba", 0.447, 0.6625, 0.7769], ["O", 0.9095, 0.2703, 0.7776], ["O", 0.1047, 0.9368, 0.9163], ["O", 0.9016, 0.3744, 0.5339], ["B", 0.912, 0.9194, 0.6999], ["B", 0.5994, 0.8026, 0.6158], ["O", 0.6907, 0.8793, 0.5268], ["B", 0.1016, 0.9234, 0.8297], ["O", 0.1301, 0.5951, 0.9913], ["B", 0.4491, 0.0726, 0.4767], ["B", 0.6896, 0.7169, 0.9362], ["O", 0.7679, 0.2304, 0.491], ["B", 0.1726, 0.7402, 0.8111], ["O", 0.017, 0.4494, 0.6975], ["B", 0.2931, 0.4246, 0.7752], ["B", 0.4005, 0.849, 0.6315], ["O", 0.1868, 0.7796, 0.6679], ["O", 0.2849, 0.7631, 0.5694], ["O", 0.2362, 0.9852, 0.9626], ["B", 0.2775, 0.3587, 0.6562], ["O", 0.4987, 0.3887, 0.929], ["B", 0.259, 0.9014, 0.5851], ["O", 0.0925, 0.0666, 0.7151], ["B", 0.9925, 0.4507, 0.6083], ["N", 0.5599, 0.4814, 0.8748], ["B", 0.0803, 0.6704, 0.457], ["O", 0.8842, 0.8259, 0.9141], ["O", 0.2833, 0.9778, 0.557], ["O", 0.4531, 0.692, 0.5365], ["B", 0.6617, 0.4127, 0.8777], ["O", 0.3427, 0.2426, 0.9711], ["B", 0.1526, 0.2054, 0.6578], ["Ba", 0.9848, 0.0382, 0.5874], ["O", 0.4505, 0.1866, 0.4684], ["B", 0.2856, 0.5492, 0.5003], ["O", 0.751, 0.6766, 0.9058], ["B", 0.6136, 0.535, 0.583], ["B", 0.9869, 0.764, 0.8422], ["B", 0.3675, 0.9603, 0.7954], ["B", 0.1988, 0.7212, 0.742], ["O", 0.2107, 0.6864, 0.7773], ["O", 0.1222, 0.0936, 0.651], ["O", 0.5226, 0.6689, 0.7074], ["N", 0.6132, 0.6293, 0.8219], ["O", 0.7998, 0.5387, 0.465], ["O", 0.2785, 0.1581, 0.8624], ["B", 0.2536, 0.7622, 0.8741], ["O", 0.0583, 0.6959, 0.8218], ["Ba", 0.5358, 0.7737, 0.4763], ["B", 0.856, 0.9247, 0.4625], ["O", 0.0739, 0.2707, 0.6754], ["Ba", 0.1476, 0.5002, 0.8535], ["B", 0.2467, 0.1876, 0.8977], ["O", 0.2037, 0.4023, 0.7929], ["O", 0.423, 0.8901, 0.778], ["O", 0.803, 0.1887, 0.958], ["O", 0.0996, 0.3109, 0.4855], ["O", 0.6679, 0.0597, 0.9812], ["B", 0.0277, 0.3514, 0.936], ["B", 0.9454, 0.3252, 0.81], ["O", 0.2297, 0.619, 0.9337], ["B", 0.475, 0.4682, 0.9016], ["B", 0.3938, 0.8171, 0.9258], ["O", 0.0978, 0.9328, 0.4455], ["B", 0.0924, 0.7296, 0.6843], ["O", 0.9543, 0.1862, 0.4727], ["O", 0.2847, 0.2903, 0.9098], ["O", 0.076, 0.7614, 0.4804], ["O", 0.1509, 0.664, 0.4259], ["O", 0.9304, 0.9672, 0.7354], ["B", 0.719, 0.9772, 0.5094], ["B", 0.5925, 0.3185, 0.9298], ["O", 0.5071, 0.994, 0.4565], ["B", 0.1009, 0.3802, 0.6855], ["O", 0.9795, 0.9669, 0.6709], ["O", 0.3093, 0.9104, 0.6195], ["O", 0.6853, 0.5114, 0.6088], ["O", 0.6241, 0.5821, 0.5462], ["N", 0.2845, 0.4348, 0.9576], ["B", 0.8427, 0.7391, 0.8929], ["B", 0.0437, 0.8687, 0.4707], ["O", 0.6225, 0.5815, 0.4353], ["O", 0.3726, 0.8412, 0.4232], ["O", 0.4893, 0.5463, 0.5847], ["O", 0.4451, 0.5875, 0.655], ["O", 0.9144, 0.568, 0.518], ["B", 0.6249, 0.5407, 0.8457], ["O", 0.3785, 0.5156, 0.4786], ["O", 0.1431, 0.7648, 0.8878], ["N", 0.7261, 0.462, 0.8483], ["B", 0.4639, 0.6845, 0.6767], ["O", 0.1188, 0.1826, 0.4342], ["O", 0.058, 0.4149, 0.9107], ["O", 0.8071, 0.3877, 0.9716], ["O", 0.6146, 0.6569, 0.9567], ["B", 0.8585, 0.2882, 0.9637], ["O", 0.1389, 0.0262, 0.8425], ["N", 0.9844, 0.283, 0.962], ["O", 0.3821, 0.0441, 0.5061], ["O", 0.6395, 0.7712, 0.6482], ["B", 0.8564, 0.25, 0.4674], ["O", 0.3831, 0.4542, 0.7596], ["O", 0.8733, 0.8998, 0.4248], ["B", 0.8159, 0.4865, 0.8246], ["O", 0.9436, 0.5122, 0.5793], ["B", 0.0143, 0.0424, 0.742], ["Ba", 0.837, 0.6906, 0.6241], ["O", 0.8434, 0.3164, 0.4374], ["O", 0.2737, 0.5865, 0.6204], ["O", 0.295, 0.7428, 0.7219], ["B", 0.1748, 0.0133, 0.9326], ["B", 0.3397, 0.9528, 0.5251], ["O", 0.8057, 0.573, 0.7998], ["O", 0.9887, 0.2836, 0.5867], ["O", 0.8528, 0.1876, 0.5501], ["B", 0.5119, 0.6109, 0.5537], ["O", 0.7471, 0.7274, 0.4495], ["B", 0.9046, 0.5607, 0.4804], ["O", 0.8388, 0.8388, 0.6949], ["O", 0.3221, 0.0439, 0.8129], ["O", 0.0262, 0.0942, 0.7758], ["B", 0.1908, 0.3772, 0.4835], ["B", 0.1488, 0.6535, 0.9597], ["O", 0.2116, 0.4144, 0.6822], ["B", 0.7302, 0.8598, 0.5636], ["B", 0.7248, 0.6119, 0.4495], ["B", 0.0652, 0.0401, 0.6792], ["O", 0.6775, 0.3304, 0.9033], ["O", 0.7066, 0.077, 0.5273], ["N", 0.8818, 0.9005, 0.9779], ["B", 0.9199, 0.4662, 0.6754], ["N", 0.3446, 0.8075, 0.8941], ["O", 0.2027, 0.4678, 0.5059], ["Ba", 0.8958, 0.6513, 0.738], ["O", 0.7049, 0.7171, 0.768], ["O", 0.3643, 0.4136, 0.6396], ["O", 0.2541, 0.2475, 0.647], ["B", 0.1663, 0.5679, 0.6078], ["O", 0.4459, 0.8272, 0.9567], ["N", 0.0034, 0.5764, 0.4575], ["B", 0.7045, 0.646, 0.7969], ["O", 0.756, 0.9712, 0.473], ["O", 0.9197, 0.4262, 0.8245], ["O", 0.1705, 0.8625, 0.807], ["O", 0.6617, 0.7872, 0.5832], ["B", 0.8282, 0.8558, 0.9463], ["O", 0.4939, 0.85, 0.6094], ["O", 0.9232, 0.437, 0.6385], ["B", 0.3624, 0.5313, 0.6362], ["B", 0.3819, 0.4138, 0.4598], ["B", 0.1117, 0.8213, 0.9201], ["B", 0.9195, 0.2856, 0.5582], ["B", 0.5168, 0.2531, 0.4451], ["B", 0.6905, 0.1589, 0.9647], ["B", 0.2957, 0.5242, 0.9322], ["O", 0.024, 0.2458, 0.8232], ["B", 0.9207, 0.4843, 0.5438], ["O", 0.999, 0.8802, 0.8411], ["B", 0.2424, 0.0742, 0.84], ["O", 0.1378, 0.8634, 0.5872], ["O", 0.7136, 0.8268, 0.9476], ["O", 0.1092, 0.4702, 0.6143], ["O", 0.3716, 0.523, 0.9026], ["B", 0.3083, 0.321, 0.9465], ["O", 0.6075, 0.2091, 0.4277], ["N", 0.3959, 0.7879, 0.6663], ["B", 0.2897, 0.7754, 0.6848]]}, "structure_after_r2scan": {"lattice_angstrom": [[11.814, 0.0, 0.0], [0.0, 11.814, 0.0], [0.0, 0.0, 36.205]], "sites_fractional": [["Ga", 0.0098, 0.9813, 0.4069], ["Ga", 0.2303, 0.2521, 0.4055], ["Ga", 0.0275, 0.5339, 0.4063], ["Ga", 0.2531, 0.7603, 0.4016], ["Ga", 0.4585, 0.9542, 0.4075], ["Ga", 0.7295, 0.2531, 0.4067], ["Ga", 0.5337, 0.4731, 0.4087], ["Ga", 0.7678, 0.7913, 0.4042], ["As", 0.1225, 0.3863, 0.3675], ["Sb", 0.3744, 0.1251, 0.3697], ["As", 0.1293, 0.8759, 0.362], ["Sb", 0.3846, 0.607, 0.3711], ["As", 0.6405, 0.3772, 0.3616], ["Sb", 0.8742, 0.1215, 0.3706], ["As", 0.6165, 0.8782, 0.3672], ["Sb", 0.8786, 0.638, 0.3658], ["Ga", 0.0043, 0.2481, 0.328], ["Ga", 0.2435, 0.0065, 0.325], ["Ga", 0.0133, 0.7525, 0.3235], ["Ga", 0.246, 0.504, 0.3264], ["Ga", 0.511, 0.2502, 0.3266], ["Ga", 0.7404, 0.0018, 0.3271], ["Ga", 0.5061, 0.7411, 0.328], ["Ga", 0.7486, 0.5094, 0.3243], ["As", 0.125, 0.125, 0.2855], ["Sb", 0.375, 0.375, 0.2855], ["As", 0.125, 0.625, 0.2855], ["Sb", 0.375, 0.875, 0.2855], ["As", 0.625, 0.125, 0.2855], ["Sb", 0.875, 0.375, 0.2855], ["As", 0.625, 0.625, 0.2855], ["Sb", 0.875, 0.875, 0.2855], ["Ga", 0.0087, 0.0, 0.2447], ["Ga", 0.2413, 0.25, 0.2447], ["Ga", 0.0087, 0.5, 0.2447], ["Ga", 0.2413, 0.75, 0.2447], ["Ga", 0.5087, 0.0, 0.2447], ["Ga", 0.7413, 0.25, 0.2447], ["Ga", 0.5087, 0.5, 0.2447], ["Ga", 0.7413, 0.75, 0.2447], ["As", 0.125, 0.375, 0.2039], ["Sb", 0.375, 0.125, 0.2039], ["As", 0.125, 0.875, 0.2039], ["Sb", 0.375, 0.625, 0.2039], ["As", 0.625, 0.375, 0.2039], ["Sb", 0.875, 0.125, 0.2039], ["As", 0.625, 0.875, 0.2039], ["Sb", 0.875, 0.625, 0.2039], ["Ga", 0.0087, 0.25, 0.1631], ["Ga", 0.2413, 0.0, 0.1631], ["Ga", 0.0087, 0.75, 0.1631], ["Ga", 0.2413, 0.5, 0.1631], ["Ga", 0.5087, 0.25, 0.1631], ["Ga", 0.7413, 0.0, 0.1631], ["Ga", 0.5087, 0.75, 0.1631], ["Ga", 0.7413, 0.5, 0.1631], ["As", 0.125, 0.125, 0.1224], ["Sb", 0.375, 0.375, 0.1224], ["As", 0.125, 0.625, 0.1224], ["Sb", 0.375, 0.875, 0.1224], ["As", 0.625, 0.125, 0.1224], ["Sb", 0.875, 0.375, 0.1224], ["As", 0.625, 0.625, 0.1224], ["Sb", 0.875, 0.875, 0.1224], ["Ga", 0.0061, 0.0068, 0.0841], ["Ga", 0.2491, 0.2401, 0.0831], ["Ga", 0.0022, 0.5068, 0.08], ["Ga", 0.247, 0.7423, 0.0811], ["Ga", 0.5205, 0.9883, 0.0828], ["Ga", 0.7313, 0.2609, 0.0801], ["Ga", 0.5107, 0.5013, 0.0815], ["Ga", 0.7497, 0.7359, 0.0796], ["As", 0.1303, 0.3673, 0.0464], ["Sb", 0.3908, 0.1169, 0.0421], ["As", 0.1127, 0.8692, 0.047], ["Sb", 0.3825, 0.6221, 0.0373], ["As", 0.6007, 0.3694, 0.0386], ["Sb", 0.8743, 0.1277, 0.0422], ["As", 0.631, 0.8631, 0.041], ["Sb", 0.8811, 0.6268, 0.0316], ["Ga", 0.0002, 0.2691, 0.0068], ["Ga", 0.2355, 0.993, 0.0144], ["Ga", 0.9963, 0.806, 0.9941], ["Ga", 0.2345, 0.4876, 0.0054], ["Ga", 0.4557, 0.2224, 0.9842], ["Ga", 0.7653, 0.9763, 0.0041], ["Ga", 0.5274, 0.7382, 0.9949], ["Ga", 0.7145, 0.5015, 0.0003], ["N", 0.0939, 0.7596, 0.9559], ["Ba", 0.5931, 0.8721, 0.7217], ["N", 0.574, 0.2216, 0.9511], ["B", 0.3239, 0.7215, 0.5299], ["O", 0.067, 0.7322, 0.7245], ["O", 0.9712, 0.7078, 0.6671], ["O", 0.3386, 0.827, 0.5085], ["B", 0.0552, 0.2047, 0.4552], ["O", 0.7861, 0.5201, 0.69], ["B", 0.8279, 0.135, 0.5295], ["O", 0.9387, 0.9001, 0.4879], ["B", 0.9535, 0.1942, 0.7947], ["O", 0.5534, 0.2656, 0.6977], ["O", 0.8897, 0.6736, 0.8673], ["O", 0.5693, 0.0814, 0.7315], ["B", 0.5604, 0.1744, 0.715], ["Ba", 0.5613, 0.4749, 0.6882], ["O", 0.1226, 0.1268, 0.9245], ["N", 0.4682, 0.3605, 0.4396], ["O", 0.2556, 0.6357, 0.5118], ["O", 0.0993, 0.6354, 0.5823], ["B", 0.152, 0.7326, 0.5746], ["O", 0.2657, 0.3428, 0.4527], ["O", 0.8098, 0.8438, 0.5841], ["O", 0.2457, 0.6982, 0.8386], ["Ba", 0.4184, 0.6781, 0.7766], ["O", 0.8623, 0.2648, 0.7852], ["O", 0.097, 0.9303, 0.9161], ["O", 0.9181, 0.363, 0.5342], ["B", 0.8734, 0.9286, 0.7027], ["B", 0.5472, 0.7927, 0.6169], ["O", 0.6761, 0.8653, 0.5341], ["B", 0.0632, 0.9058, 0.8339], ["O", 0.1279, 0.5983, 0.995], ["B", 0.4377, 0.0624, 0.4742], ["B", 0.6981, 0.6838, 0.946], ["O", 0.7912, 0.1914, 0.4994], ["B", 0.1517, 0.7294, 0.8131], ["O", 0.9739, 0.4581, 0.7014], ["B", 0.3116, 0.4256, 0.7713], ["B", 0.3587, 0.8576, 0.6292], ["O", 0.1535, 0.8001, 0.6694], ["O", 0.2671, 0.7507, 0.5654], ["O", 0.1966, 0.9977, 0.9678], ["B", 0.2416, 0.3731, 0.6642], ["O", 0.4681, 0.3692, 0.9227], ["B", 0.23, 0.8855, 0.5778], ["O", 0.0548, 0.0752, 0.7207], ["B", 0.9646, 0.4309, 0.609], ["N", 0.5258, 0.4669, 0.869], ["B", 0.0747, 0.6626, 0.4567], ["O", 0.8758, 0.8001, 0.9174], ["O", 0.2547, 0.9611, 0.5495], ["O", 0.439, 0.6777, 0.5341], ["B", 0.6292, 0.3995, 0.8709], ["O", 0.3127, 0.232, 0.9657], ["B", 0.1192, 0.2167, 0.6641], ["Ba", 0.9571, 0.983, 0.5991], ["O", 0.4372, 0.1769, 0.4662], ["B", 0.2705, 0.5335, 0.4973], ["O", 0.7565, 0.6383, 0.9167], ["B", 0.5683, 0.5149, 0.5884], ["B", 0.9685, 0.7344, 0.8467], ["B", 0.3171, 0.9714, 0.7981], ["B", 0.1695, 0.7268, 0.7419], ["O", 0.1831, 0.6875, 0.7768], ["O", 0.0909, 0.1044, 0.6572], ["O", 0.4856, 0.69, 0.7089], ["N", 0.5827, 0.6309, 0.8219], ["O", 0.796, 0.5304, 0.4616], ["O", 0.2108, 0.1593, 0.8652], ["B", 0.2505, 0.7503, 0.8736], ["O", 0.0441, 0.6745, 0.8258], ["Ba", 0.5338, 0.7708, 0.4763], ["B", 0.8495, 0.9161, 0.4648], ["O", 0.0378, 0.2804, 0.6811], ["Ba", 0.1393, 0.4766, 0.8522], ["B", 0.1831, 0.1904, 0.9006], ["O", 0.2302, 0.4019, 0.7926], ["O", 0.3801, 0.9091, 0.7801], ["O", 0.7818, 0.209, 0.9589], ["O", 0.0841, 0.298, 0.4765], ["O", 0.6629, 0.0556, 0.9759], ["B", 0.9879, 0.4127, 0.9406], ["B", 0.9136, 0.332, 0.8123], ["O", 0.2459, 0.6295, 0.9417], ["B", 0.4439, 0.4524, 0.8966], ["B", 0.4019, 0.7898, 0.9219], ["O", 0.0921, 0.9231, 0.446], ["B", 0.0603, 0.7447, 0.6844], ["O", 0.9534, 0.1565, 0.4638], ["O", 0.2198, 0.2961, 0.9109], ["O", 0.0686, 0.7517, 0.4807], ["O", 0.1446, 0.6603, 0.425], ["O", 0.8961, 0.9659, 0.7392], ["B", 0.7364, 0.9489, 0.5175], ["B", 0.5648, 0.3023, 0.9224], ["O", 0.5042, 0.9874, 0.4555], ["B", 0.0615, 0.3909, 0.6909], ["O", 0.9435, 0.981, 0.6751], ["O", 0.2665, 0.9084, 0.6135], ["O", 0.628, 0.4905, 0.6171], ["O", 0.6005, 0.5628, 0.5527], ["N", 0.2666, 0.4324, 0.9581], ["B", 0.8395, 0.7048, 0.8996], ["B", 0.0382, 0.8599, 0.4713], ["O", 0.6146, 0.5785, 0.4353], ["O", 0.3695, 0.8365, 0.423], ["O", 0.4463, 0.5308, 0.5832], ["O", 0.4161, 0.6069, 0.6543], ["O", 0.9038, 0.5548, 0.5162], ["B", 0.5929, 0.5348, 0.8425], ["O", 0.3649, 0.5027, 0.4763], ["O", 0.1438, 0.757, 0.8902], ["N", 0.6954, 0.4578, 0.8439], ["B", 0.4534, 0.7146, 0.6729], ["O", 0.1198, 0.1629, 0.4275], ["O", 0.0253, 0.4767, 0.9166], ["O", 0.7476, 0.4112, 0.9604], ["O", 0.6321, 0.6235, 0.9713], ["B", 0.8147, 0.3199, 0.9603], ["O", 0.0836, 0.0161, 0.8447], ["N", 0.9405, 0.3371, 0.9645], ["O", 0.3646, 0.0294, 0.5016], ["O", 0.5636, 0.7505, 0.6514], ["B", 0.8551, 0.2214, 0.4694], ["O", 0.3936, 0.4591, 0.7521], ["O", 0.8632, 0.9037, 0.4268], ["B", 0.7884, 0.4933, 0.8233], ["O", 0.9158, 0.5055, 0.5798], ["B", 0.9759, 0.0449, 0.7468], ["Ba", 0.7953, 0.6477, 0.6249], ["O", 0.822, 0.2982, 0.4445], ["O", 0.2348, 0.5943, 0.6267], ["O", 0.2646, 0.755, 0.7221], ["B", 0.1376, 0.0169, 0.9366], ["B", 0.3197, 0.937, 0.5195], ["O", 0.779, 0.5844, 0.8003], ["O", 0.966, 0.312, 0.5964], ["O", 0.9058, 0.173, 0.5547], ["B", 0.4869, 0.5942, 0.554], ["O", 0.7437, 0.7206, 0.4491], ["B", 0.8998, 0.5495, 0.4785], ["O", 0.7957, 0.8543, 0.6953], ["O", 0.2655, 0.0505, 0.8158], ["O", 0.9849, 0.0951, 0.7808], ["B", 0.1763, 0.3642, 0.4779], ["B", 0.1537, 0.6584, 0.9642], ["O", 0.1716, 0.4274, 0.6894], ["B", 0.7071, 0.831, 0.5704], ["B", 0.7199, 0.6055, 0.448], ["B", 0.0303, 0.0521, 0.6846], ["O", 0.6453, 0.3118, 0.8948], ["O", 0.7822, 0.0322, 0.539], ["N", 0.8763, 0.8976, 0.9773], ["B", 0.8802, 0.4698, 0.6772], ["N", 0.3486, 0.7918, 0.8907], ["O", 0.1865, 0.4517, 0.5015], ["Ba", 0.8619, 0.6646, 0.7364], ["O", 0.671, 0.7236, 0.7686], ["O", 0.3308, 0.4292, 0.6497], ["O", 0.2208, 0.2614, 0.6546], ["B", 0.1373, 0.5609, 0.6093], ["O", 0.4602, 0.7929, 0.9522], ["N", 0.9999, 0.5673, 0.4565], ["B", 0.6735, 0.6517, 0.7974], ["O", 0.7473, 0.9462, 0.4795], ["O", 0.8947, 0.4365, 0.8243], ["O", 0.1403, 0.8525, 0.8123], ["O", 0.6254, 0.7726, 0.5896], ["B", 0.8224, 0.8372, 0.9489], ["O", 0.4537, 0.8523, 0.6067], ["O", 0.8902, 0.4421, 0.6407], ["B", 0.3278, 0.5463, 0.6428], ["B", 0.371, 0.4021, 0.4572], ["B", 0.1119, 0.8159, 0.9216], ["B", 0.9323, 0.2867, 0.5622], ["B", 0.5067, 0.2434, 0.4437], ["B", 0.6743, 0.1597, 0.9616], ["B", 0.2847, 0.5236, 0.9338], ["O", 0.0043, 0.2607, 0.8227], ["B", 0.9137, 0.477, 0.5437], ["O", 0.9671, 0.8512, 0.846], ["B", 0.1822, 0.073, 0.8424], ["O", 0.1106, 0.8402, 0.5782], ["O", 0.7107, 0.7968, 0.9541], ["O", 0.0805, 0.4662, 0.6181], ["O", 0.3438, 0.5128, 0.9003], ["B", 0.2704, 0.3182, 0.9454], ["O", 0.5991, 0.1984, 0.4275], ["N", 0.3619, 0.8093, 0.6656], ["B", 0.2592, 0.7913, 0.6853]]}, "definitions": "The barrier for holes is the channel's valence edge less the insulator's, and that for electrons is the insulator's conduction edge less the channel's. By our own rule, the glass's valence edge passes over one filled level for every 20 anions, which in oxides usually puts it 0.2 to 0.7 eV under the highest, and with nitrogen can put it further. Its conduction edge passes over up to as many empty levels that are spread over fewer than ten atoms.", "run_times": ["r²SCAN and HSE06 on the channel's crystal in our DFT code (8 atoms): 91 s on 16 vCPUs (AMD EPYC).", "melt, quench and vibrations of the glass with PET-MAD, 6 runs (129 atoms): 4,871 to 5,123 s each on 4 vCPUs (AMD EPYC).", "r²SCAN relaxation of the glass in our DFT code, 6 runs (129 atoms): 512 to 1,041 s each on 16 vCPUs (AMD EPYC, Intel Xeon).", "levels of the glass in our DFT code, once with HSE06 and twice with dielectric-dependent PBE0, 6 runs (129 atoms): 366 to 731 s each on 16 vCPUs (AMD EPYC, Intel Xeon).", "melt and quench of the insulator on the channel with PET-MAD, 10 runs (280 atoms): 645 to 3,245 s each on 16 vCPUs (AMD EPYC, Intel Xeon).", "r²SCAN relaxation of the stack in our DFT code, 10 runs (280 atoms): 314 to 651 s each on 16 vCPUs (AMD EPYC, Intel Xeon)."]}